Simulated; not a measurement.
{"material": "amorphous SiO₂/largely crystalline HfO₂ with an oxide layer of 75% Ge and 25% Dy", "family": "dipole layers between amorphous silica and largely crystalline hafnia", "design": {"dopant": "Dy", "codopant": "Ge", "share": 75}, "added_cations_1e14_per_cm2": {"Dy": 1.81, "Ge": 5.44}, "method": "Learned potentials made this structure. NEP89 quenched the two films, and PET-MAD relaxed them, and then, with every mass set to 25 u, melted the middle of the stack at 5000 K, held it at 3200 K for 4.5 ps, cooled it to 1400 K in 9 ps and then to 100 K, and relaxed it. r²SCAN in our DFT code at 500 eV (PAW, Γ point, dipole correction) then relaxed it for up to 12 steps, towards 0.12 eV/Å. Atoms tagged 0 stayed where the potentials put them, and those tagged 2 moved as one body. The undoped stacks' and crystalline oxides' values were calculated beforehand in our DFT code, with the same PAW files. A threshold shift is the vacuum step of a blank, which is the same stack with a layer of HfO₂, less this stack's. The learned potential is poor for open 4f shells, so it melted Y in place of Dy, and only the DFT relaxation tells the two apart. There Dy is trivalent, with its 4f electrons held in the core, so their levels are left out of the gap.", "check_against_measurements": "This method missed its check: for six elements, differences between mean shifts were 0.32 V off, where 0.25 was allowed and predicting no change gives 0.44. That supports a large change's direction, and not its size. The other quantities are unchecked. Measured with Dy alone, in other stacks: about −0.25 V from a 1 nm cap, of which an unknown share reached the interface (Van Elshocht et al., Journal of Vacuum Science and Technology B 27, 209, 2009). No measured shift was compared for Ge.", "limits": "There is no silicon channel, gate metal or fixed charge, and the layer was put at the interface by hand. The potentials have no explicit long-range electrostatics. PET-MAD's energies favour large dipoles more than r²SCAN's do, so it probably exaggerates differences between layers. The slab's free faces can set its gap. The melt's height is fixed by an assumed volume for each oxide, which the added thickness mostly repeats.", "note": "This is one small glass. Its step scatters from glass to glass by 0.6 to 1.2 V, depending on the layer, so only the mean of many is a prediction. A state's shares are as our DFT code divides it among the atoms, and another division would give other shares.", "caution": "Some of these results are doubtful; see the notes after them.", "zero_of_the_shifts": "The blank only adds HfO₂ to HfO₂, which should shift nothing, yet its vacuum step lies 0.26 ± 0.05 V from that of the stack with no layer, for an unknown cause. So the zero of these shifts is unsure by about that much, and those from the blank were mostly more negative than the measured ones. This layer's mean shift is negative from the blank and positive from the stack with no layer, so the calculation doesn't show which way it moves a threshold.", "threshold_shift_of_all_cells_V": {"mean": -0.14, "standard_error": 0.072, "cells": 127, "mean_from_the_stack_with_no_layer": 0.128}, "r2SCAN": {"vacuum_step_hafnia_less_silica_eV": -2.67, "slab_gap_eV": 3.032, "highest_filled_state_shares": {"O": 0.95, "Si": 0.03, "Hf": 0.0, "Ge": 0.0, "Dy": 0.02}, "lowest_empty_state_shares": {"O": 0.57, "Si": 0.0, "Hf": 0.12, "Ge": 0.3, "Dy": 0.01}, "threshold_shift_V": 0.974, "largest_force_left_eV_per_angstrom": 0.2, "dopants": {"Dy": {"effective_coordination_number": 4.62, "oxygen_bond_angstrom": 2.204, "share_of_its_oxygens_on_Si": 0.2, "share_of_its_oxygens_on_Hf": 0.6}, "Ge": {"effective_coordination_number": 4.08, "oxygen_bond_angstrom": 1.769, "share_of_its_oxygens_on_Si": 0.21, "share_of_its_oxygens_on_Hf": 0.71}}, "Si_O_Si_bridges": 44, "oxygens_on_one_Si": 8, "O_O_bonds": 0}, "structure_from_the_learned_potentials": {"cell_angstrom": [10.5, 10.5, 29.0], "elements": "O O O O O Si Si O O O O O O O Si O O Si O O O Si Si Si Si O O Si O O O Si O Si O O O O O O O Si O O O Si O Si O O Si Si O O Si O Si O O Si Si O O O Si O Si O O Si O Si O O O O Hf Hf O Hf Hf O O O O O O O O Hf O O Hf Hf O Hf O Hf Hf O O O Hf O Hf Hf O Hf O Hf O O O O Hf O Hf Hf O Hf O Hf O Hf O O O O O O O O O O O O O O O Hf Hf Hf O O O Ge O Ge O O Ge Ge O O O Ge Ge O O O O O O O Dy Dy O", "tags": "00010000110000011110000101110100111110010010011010111110110100111001111021121221221111122221212221111121122211212212122211121112221211222121211211111111111111111111111", "positions_angstrom": [[8.595, 2.858, 5.097], [7.49, 2.323, 7.407], [4.572, 2.184, 7.692], [4.75, 4.461, 11.886], [8.938, 7.068, 8.348], [7.246, 3.088, 5.998], [4.482, 1.883, 6.102], [7.182, 4.684, 6.281], [5.877, 2.204, 12.766], [4.928, 0.127, 9.166], [0.291, 10.341, 7.762], [3.583, 8.041, 5.645], [9.866, 8.601, 6.055], [5.073, 6.066, 6.209], [10.054, 2.414, 5.699], [10.231, 4.694, 11.493], [1.986, 6.051, 12.228], [5.091, 1.713, 9.208], [4.033, 2.406, 10.186], [5.875, 2.416, 5.418], [7.478, 7.368, 6.247], [3.532, 6.531, 6.249], [8.811, 2.454, 8.329], [5.8, 8.241, 10.882], [6.568, 6.095, 6.784], [8.916, 3.734, 9.286], [2.559, 10.046, 10.302], [2.416, 2.422, 12.991], [2.935, 6.519, 7.77], [3.498, 4.879, 9.697], [10.207, 0.818, 5.361], [3.209, 9.513, 6.233], [2.34, 3.379, 11.688], [10.015, 8.85, 11.553], [0.707, 9.732, 12.216], [2.691, 0.882, 12.608], [9.02, 1.15, 9.248], [2.65, 5.409, 5.435], [6.499, 6.269, 8.405], [6.494, 1.987, 10.064], [4.184, 0.282, 5.857], [2.167, 3.931, 5.976], [1.124, 5.802, 9.623], [8.343, 9.506, 7.874], [10.048, 2.59, 7.309], [7.699, 6.777, 9.365], [1.153, 7.937, 17.614], [9.527, 10.202, 8.771], [8.055, 5.758, 10.546], [0.786, 3.398, 5.273], [3.67, 3.815, 10.866], [2.283, 9.982, 11.905], [9.902, 9.356, 10.041], [4.475, 8.248, 9.93], [0.725, 5.954, 11.203], [2.064, 4.099, 7.611], [3.743, 9.542, 9.31], [3.157, 8.743, 12.483], [1.741, 9.798, 5.637], [8.816, 4.36, 10.772], [8.673, 8.107, 7.079], [3.147, 9.31, 7.835], [10.402, 7.301, 11.438], [6.043, 9.656, 11.653], [7.313, 9.808, 12.684], [3.262, 2.797, 5.572], [2.335, 5.307, 8.682], [7.152, 8.143, 9.976], [7.858, 0.803, 12.269], [7.036, 2.05, 11.635], [8.65, 8.907, 12.38], [0.245, 10.005, 6.171], [3.879, 2.704, 23.836], [2.349, 2.834, 19.629], [8.932, 7.318, 17.997], [1.438, 2.703, 23.897], [8.351, 1.235, 19.932], [2.587, 4.453, 23.471], [9.087, 7.952, 21.882], [8.777, 8.11, 19.864], [10.499, 6.202, 22.372], [9.128, 9.708, 23.833], [1.698, 0.715, 18.321], [10.3, 6.401, 20.243], [7.244, 6.706, 15.75], [2.628, 9.406, 19.9], [10.23, 2.431, 16.609], [9.127, 2.707, 23.835], [6.686, 2.705, 23.89], [2.586, 0.952, 23.47], [6.367, 0.955, 22.072], [4.953, 4.049, 18.179], [7.833, 4.454, 23.464], [3.553, 4.484, 19.748], [1.438, 9.701, 23.895], [0.0, 2.704, 22.366], [9.09, 0.961, 21.879], [8.722, 1.009, 16.512], [0.646, 2.459, 18.474], [7.531, 3.177, 19.905], [2.569, 10.311, 15.775], [4.909, 2.542, 20.242], [2.586, 7.951, 23.472], [5.789, 7.05, 11.925], [7.576, 4.532, 15.9], [5.249, 6.205, 22.362], [6.363, 4.455, 22.073], [7.834, 7.954, 23.464], [7.628, 2.572, 15.887], [0.821, 3.602, 15.445], [3.839, 0.955, 21.885], [4.247, 0.824, 17.898], [6.687, 6.205, 23.888], [3.88, 9.707, 23.842], [1.535, 7.869, 19.651], [3.838, 7.959, 21.886], [0.131, 6.2, 16.925], [7.836, 0.955, 23.462], [1.115, 0.954, 22.081], [0.002, 9.702, 22.366], [3.895, 6.68, 14.289], [9.039, 4.718, 19.754], [10.394, 4.559, 18.26], [5.249, 2.704, 22.364], [7.412, 4.917, 17.986], [10.029, 10.449, 15.529], [1.039, 2.619, 13.796], [1.113, 4.455, 22.085], [1.44, 6.202, 23.903], [3.882, 6.205, 23.839], [5.151, 5.814, 20.141], [6.688, 9.705, 23.89], [7.716, 6.279, 20.145], [2.252, 2.723, 16.71], [9.084, 4.461, 21.88], [3.836, 4.459, 21.882], [9.128, 6.204, 23.844], [5.058, 10.11, 20.218], [1.115, 7.949, 22.084], [3.382, 0.724, 19.848], [5.248, 9.706, 22.367], [0.926, 9.103, 15.802], [3.596, 3.016, 14.006], [6.365, 7.956, 22.074], [6.144, 7.63, 18.169], [8.201, 7.981, 16.462], [9.513, 4.849, 15.626], [6.037, 2.884, 18.91], [6.85, 1.405, 18.336], [9.772, 7.714, 15.712], [6.39, 6.123, 18.941], [2.628, 7.281, 13.331], [7.723, 9.799, 19.801], [1.564, 5.347, 15.993], [6.803, 9.256, 14.107], [5.131, 3.647, 13.384], [2.78, 1.056, 16.925], [10.432, 9.199, 20.164], [9.526, 0.999, 18.416], [8.002, 3.355, 11.729], [6.154, 4.656, 14.4], [1.389, 7.936, 14.366], [2.458, 6.066, 19.469], [7.699, 9.626, 16.824], [5.928, 9.785, 18.322], [5.901, 7.194, 13.978], [10.038, 2.754, 20.211]]}, "structure_after_r2SCAN": {"cell_angstrom": [10.5, 10.5, 29.0], "elements": "O O O O O Si Si O O O O O O O Si O O Si O O O Si Si Si Si O O Si O O O Si O Si O O O O O O O Si O O O Si O Si O O Si Si O O Si O Si O O Si Si O O O Si O Si O O Si O Si O O O O Hf Hf O Hf Hf O O O O O O O O Hf O O Hf Hf O Hf O Hf Hf O O O Hf O Hf Hf O Hf O Hf O O O O Hf O Hf Hf O Hf O Hf O Hf O O O O O O O O O O O O O O O Hf Hf Hf O O O Ge O Ge O O Ge Ge O O O Ge Ge O O O O O O O Dy Dy O", "tags": "00010000110000011110000101110100111110010010011010111110110100111001111021121221221111122221212221111121122211212212122211121112221211222121211211111111111111111111111", "positions_angstrom": [[8.595, 2.858, 5.097], [7.49, 2.323, 7.407], [4.572, 2.184, 7.692], [4.644, 4.341, 11.875], [8.938, 7.068, 8.348], [7.246, 3.088, 5.998], [4.482, 1.883, 6.102], [7.182, 4.684, 6.281], [5.826, 2.121, 12.79], [4.879, 0.103, 9.221], [0.291, 10.341, 7.762], [3.583, 8.041, 5.645], [9.866, 8.601, 6.055], [5.073, 6.066, 6.209], [10.054, 2.414, 5.699], [10.183, 4.681, 11.492], [1.931, 6.048, 12.25], [5.006, 1.694, 9.212], [3.891, 2.33, 10.173], [5.875, 2.416, 5.418], [7.478, 7.368, 6.247], [3.532, 6.531, 6.249], [8.811, 2.454, 8.329], [5.735, 8.146, 10.928], [6.568, 6.095, 6.784], [8.882, 3.729, 9.294], [2.505, 9.982, 10.346], [2.198, 2.438, 12.999], [2.935, 6.519, 7.77], [3.475, 4.84, 9.7], [10.207, 0.818, 5.361], [3.209, 9.513, 6.233], [2.196, 3.372, 11.673], [9.913, 8.813, 11.549], [0.563, 9.727, 12.227], [2.477, 0.899, 12.618], [9.017, 1.15, 9.252], [2.65, 5.409, 5.435], [6.499, 6.269, 8.405], [6.395, 2.018, 10.067], [4.184, 0.282, 5.857], [2.167, 3.931, 5.976], [1.122, 5.796, 9.635], [8.343, 9.506, 7.874], [10.048, 2.59, 7.309], [7.691, 6.776, 9.364], [0.436, 7.662, 17.779], [9.527, 10.202, 8.771], [8.02, 5.752, 10.548], [0.786, 3.398, 5.273], [3.55, 3.743, 10.848], [2.138, 9.979, 11.932], [9.83, 9.327, 10.042], [4.417, 8.211, 9.975], [0.684, 5.936, 11.204], [2.064, 4.099, 7.611], [3.698, 9.509, 9.335], [2.95, 8.765, 12.642], [1.741, 9.798, 5.637], [8.767, 4.348, 10.775], [8.673, 8.107, 7.079], [3.147, 9.31, 7.835], [10.345, 7.28, 11.431], [5.94, 9.532, 11.773], [7.26, 9.816, 12.706], [3.262, 2.797, 5.572], [2.335, 5.307, 8.682], [7.094, 8.103, 10.032], [7.794, 0.772, 12.179], [6.96, 2.049, 11.618], [8.554, 8.86, 12.401], [0.245, 10.005, 6.171], [2.727, 2.32, 23.947], [1.336, 2.526, 19.693], [8.231, 6.947, 18.203], [0.285, 2.32, 24.008], [7.396, 0.828, 19.944], [1.434, 4.069, 23.582], [7.935, 7.569, 21.993], [7.521, 7.621, 19.976], [9.346, 5.818, 22.483], [7.975, 9.324, 23.944], [0.798, 0.388, 18.316], [9.18, 5.998, 20.395], [6.615, 6.502, 15.884], [1.372, 9.208, 20.252], [9.599, 2.014, 16.541], [7.975, 2.324, 23.946], [5.533, 2.321, 24.001], [1.434, 0.569, 23.581], [5.214, 0.572, 22.182], [4.234, 3.974, 18.484], [6.68, 4.071, 23.575], [2.44, 4.228, 19.902], [0.285, 9.318, 24.006], [-1.152, 2.321, 22.477], [7.937, 0.577, 21.99], [8.004, 0.595, 16.368], [-0.336, 2.092, 18.532], [6.527, 2.767, 20.084], [1.898, 9.942, 15.868], [3.822, 2.2, 20.333], [1.434, 7.568, 23.583], [5.682, 6.955, 11.985], [7.0, 4.261, 16.032], [4.096, 5.822, 22.473], [5.21, 4.072, 22.184], [6.681, 7.57, 23.575], [6.983, 2.292, 15.974], [0.237, 3.32, 15.518], [2.687, 0.572, 21.996], [3.348, 0.466, 18.052], [5.534, 5.822, 23.999], [2.727, 9.324, 23.953], [0.391, 7.638, 19.836], [2.686, 7.575, 21.996], [-0.492, 5.809, 17.218], [6.684, 0.572, 23.573], [-0.038, 0.57, 22.192], [-1.15, 9.319, 22.477], [3.656, 6.893, 14.476], [8.049, 4.305, 19.836], [9.507, 4.119, 18.404], [4.096, 2.321, 22.474], [6.664, 4.564, 18.089], [9.422, 10.04, 15.561], [0.81, 2.657, 13.797], [-0.04, 4.072, 22.196], [0.287, 5.819, 24.014], [2.73, 5.822, 23.95], [3.988, 5.595, 20.308], [5.535, 9.322, 24.001], [6.619, 5.73, 20.321], [1.641, 2.411, 16.715], [7.932, 4.077, 21.991], [2.683, 4.075, 21.993], [7.975, 5.82, 23.955], [3.949, 9.662, 20.292], [-0.038, 7.565, 22.194], [2.352, 0.37, 19.932], [4.096, 9.322, 22.478], [0.298, 8.692, 15.856], [3.414, 2.927, 14.001], [5.212, 7.572, 22.184], [5.467, 7.236, 18.548], [7.627, 7.67, 16.669], [8.942, 4.564, 15.795], [5.053, 2.496, 19.114], [5.826, 1.044, 18.489], [9.19, 7.316, 15.915], [5.315, 5.56, 19.074], [2.358, 7.294, 13.431], [6.663, 9.447, 19.911], [0.969, 4.983, 16.324], [6.78, 9.434, 14.211], [4.943, 3.501, 13.36], [1.966, 0.727, 16.985], [9.223, 8.792, 20.267], [8.536, 0.718, 18.358], [7.933, 3.348, 11.73], [5.811, 4.535, 14.447], [0.921, 7.662, 14.364], [1.256, 5.712, 19.577], [6.988, 9.274, 17.007], [4.989, 9.402, 18.442], [5.644, 7.373, 14.013], [9.025, 2.318, 20.299]]}, "notes_on_the_results": {"known_limit": "Where our DFT code holds a lanthanide's 4f shell in the core, it uses pslibrary's PAW files with an added f projector. That projector was set by agreement with VASP, so a repeat in VASP isn't wholly independent. "}, "run_times": ["melt and quench of 2 cells with the learned potential PET-MAD, 64 runs (167 atoms): 2,056 to 4,812 s each on 4 vCPUs (AMD EPYC, Intel Xeon).", "r²SCAN relaxation in our DFT code, 127 runs (167 atoms): 103 to 2,742 s each on 16 vCPUs (AMD EPYC, Intel Xeon).", "HSE06 single point in our DFT code, 4 runs (167 atoms): 572 to 2,752 s each on 16 vCPUs (AMD EPYC, Intel Xeon)."]}